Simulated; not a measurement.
{"material": "amorphous Ge₃₂Si₂₆Ti₂₂Ta₂₀ oxide", "nominal_atomic_percent": {"Ge": 10.32, "O": 67.74, "Si": 8.39, "Ta": 6.45, "Ti": 7.1}, "how_its_cells_were_made": "The learned potential PET-MAD-S 1.6 cooled 6 melts of about 98 atoms (starting temperature 3600 to 4100 K) at 79 to 89 K/ps, with its pressure corrected to DFT's, to 45% of their starting temperature, and then to 300 K in a few ps. VASP, in r²SCAN+rVV10 without spin, then relaxed each glass's atoms and volume at 0 K. Springs kept the hot anions from pairing. So fast a quench leaves more disorder than a real glass has, and the composition may really crystallise or unmix.", "cell": "Number 4 of 6. One cell's values scatter about the glass's.", "atoms_in_the_cell": {"Ge": 10, "O": 65, "Si": 8, "Ta": 6, "Ti": 7}, "structure": {"method": "A learned potential's quench, last relaxed in r²SCAN+rVV10 by our DFT code.", "cubic_cell_side_angstrom": 11.099, "positions_angstrom": {"Ge": [[0.63, 7.51, 5.79], [9.92, 1.95, 3.84], [5.23, 1.81, 6.18], [8.2, 2.23, 6.6], [3.77, 0.05, 8.03], [0.86, 5.49, 3.75], [8.2, 10.65, 8.5], [4.13, 2.58, 2.66], [0.9, 7.77, 1.61], [9.9, 9.65, 4.2]], "O": [[6.94, 1.27, 1.04], [2.39, 7.56, 5.64], [0.06, 9.05, 5.18], [4.82, 2.91, 1.09], [1.36, 7.05, 3.11], [1.26, 9.44, 8.58], [9.14, 1.47, 5.37], [8.39, 3.05, 10.51], [8.82, 5.96, 2.7], [6.41, 7.83, 2.65], [1.9, 2.95, 6.79], [9.85, 10.25, 8.33], [6.47, 9.8, 0.43], [10.92, 6.12, 5.03], [3.33, 5.45, 0.01], [7.24, 9.31, 7.82], [2.41, 5.47, 7.31], [5.04, 3.66, 3.69], [0.77, 0.56, 6.75], [2.28, 4.9, 4.58], [4.25, 9.15, 3.69], [0.34, 9.4, 1.86], [10.54, 7.94, 9.8], [4.82, 4.97, 5.99], [0.16, 7.32, 7.43], [3.6, 10.6, 0.29], [4.8, 10.12, 8.99], [3.58, 10.43, 6.45], [10.18, 0.08, 3.44], [2.45, 2.46, 0.1], [8.49, 9.86, 5.26], [9.58, 5.42, 9.96], [7.64, 0.34, 9.89], [3.08, 3.67, 9.0], [2.5, 3.13, 2.61], [4.82, 1.48, 7.83], [4.42, 7.76, 10.4], [7.01, 5.17, 4.3], [10.29, 1.95, 2.03], [4.37, 0.87, 3.0], [8.9, 3.42, 3.74], [5.78, 0.21, 5.36], [2.4, 7.89, 0.77], [5.67, 3.75, 10.12], [10.63, 1.72, 9.02], [7.61, 0.62, 7.22], [7.21, 4.19, 1.8], [0.45, 4.25, 8.52], [1.94, 7.04, 9.46], [0.02, 3.39, 11.05], [8.48, 7.43, 0.3], [0.49, 11.05, 10.68], [8.88, 3.29, 7.77], [4.68, 6.45, 4.03], [10.91, 6.64, 0.87], [2.41, 0.62, 9.03], [6.08, 8.38, 5.26], [1.36, 0.9, 1.65], [9.2, 8.6, 3.01], [2.0, 0.12, 4.34], [9.02, 10.68, 0.9], [0.27, 4.44, 2.52], [6.62, 2.83, 6.01], [0.4, 2.43, 4.45], [3.71, 1.76, 5.29]], "Si": [[7.54, 11.02, 0.37], [9.85, 6.81, 10.73], [0.73, 7.93, 8.81], [5.33, 7.94, 3.84], [8.03, 4.62, 3.16], [5.43, 4.99, 4.5], [3.01, 6.99, 10.67], [1.93, 4.07, 7.94]], "Ta": [[6.88, 9.87, 6.06], [0.87, 2.9, 1.54], [10.01, 3.59, 9.43], [3.75, 10.87, 4.46], [0.39, 0.12, 8.55], [6.81, 3.06, 0.37]], "Ti": [[10.78, 11.02, 1.39], [4.85, 9.5, 10.68], [8.15, 7.51, 2.09], [2.23, 0.64, 11.08], [3.86, 3.78, 10.6], [1.6, 1.67, 5.56], [3.18, 5.9, 5.78]]}}, "density": {"method": "The volume that VASP's r²SCAN+rVV10 gave after the learned potential's quench.", "known_error": "It was 4% from the measured density (root mean square) in 45 oxide glasses and dense films.", "g_per_cm3": 4.14}, "thermal_conductivity": {"method": "Calculated by the harmonic theory of Allen and Feldman, in r²SCAN+rVV10 without spin, by our plane-wave PAW DFT code. That relaxed the cell's atoms again at its volume, to 0.003 eV/Å, and found its force constants by perturbation theory, at 500 eV and Γ. They were interpolated to 4×4×4 wavevectors, with the long-ranged forces of the Born charges. A mode's diffusivity sums its couplings to the others by the heat flux, and we gave that sum's delta function a Gaussian's standard deviation of 1.3 meV, which is four spacings of the lower half of the modes. The modes have Bose–Einstein statistics, and the structure is frozen at every temperature. Anharmonicity, the long free paths of sound waves, any electrons' heat and a film's interfaces are left out.", "known_error": "It usually reads low, and it failed its check on films. For about 55 bulk oxide glasses at room temperature, it gave a median 0.8 of the measured value, and 0.65 to 1.1 for eight in ten. About a quarter of those were measured as diffusivities, which we multiplied by our own heat capacities. For 19 oxide and nitride films the median was 0.8 too, but that range was 0.5 to 1.6, and it predicted the changes between one laboratory's films no better than assuming none. In–Zn and In–Ga–Zn oxides read 0.45 to 0.75, and no oxide of Hf or Zr could be checked. Other temperatures are nearly unchecked, and the cold values can be much lower still, as Si₃N₄'s was at 100 K.", "at_300_k_w_per_m_k": 0.669, "along_x_y_and_z_at_300_k_w_per_m_k": [0.706, 0.637, 0.666], "by_temperature_w_per_m_k": {"100 K": 0.367, "150 K": 0.488, "200 K": 0.568, "250 K": 0.626, "300 K": 0.669, "400 K": 0.73, "500 K": 0.768, "600 K": 0.792}}, "dielectric_response": {"method": "Perturbation theory in r²SCAN+rVV10 by our DFT code, on a shifted 2×2×2 mesh, with the ions' part from the harmonic modes at Γ. One soft mode can dominate that part in a cell.", "known_error": "These weren't themselves checked against measurements. In 356 oxide cells both constants were a median 2% above those of a method in VASP, whose static constant erred by about 25% against measured oxides. That one was 1.6 to 1.8 times too high for five of nine films with much La or Zr, and only 0.4 to 0.6 of the four highest measured constants, those of Nb₂O₅, SrTa₂O₆, LaLuO₃ and a bismuth borate.", "electronic_dielectric_constant": 3.23, "static_dielectric_constant": 8.91, "mean_born_charges_e": {"Ge": 3.57, "O": -2.0, "Si": 3.85, "Ta": 5.65, "Ti": 4.26}}, "run_times": ["r²SCAN+rVV10 relaxation, perturbation theory with a field and Allen–Feldman sums in our DFT code (96 atoms): 451 s on 16 vCPUs (AMD EPYC)."]}